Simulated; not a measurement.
{"series": "Loss of OEt from MMe3(OEt) as a radical, in the gas", "what_changes": "the central atom, M", "about": "These values are gathered from the members' own records, and the series may have further members that aren't given here. A pair of members is compared in the methods that have both. The methods disagree on it if two put it in opposite orders, each by more than any stated margin, and it's otherwise too close to tell if one is within that margin. Signs are counted likewise. A percentage is null where the mean size is within the margin. Agreement between methods doesn't show that they're right.", "quantities": [{"quantity": "the reaction's enthalpy at 298 K, in kJ/mol", "methods_and_checks": ["Single points, in Gaussian bases, on PBE0-D3(BJ) structures, with shared vibrational and spin–orbit terms. CCSD(T) is in a triple-zeta basis, with MP2's correction to quadruple zeta. A member may never have been made. The check that follows covers only the members that are marked as within it. On 36 measured main-group bond enthalpies (nearly all to H, halogens or alkyls, and none of them to Ga or In), ωB97M-V is off by a mean of 10 kJ/mol (3.1%), and passes the marks that were set beforehand."], "members": [{"member": "SiMe3(OEt)", "ωB97M-V": 492.9, "PBE0-D3(BJ)": 459.3, "r²SCAN-D4": 455.8, "ωB97M(2)": 495.2, "CCSD(T)": 496.7}, {"member": "GeMe3(OEt)", "ωB97M-V": 385.7, "PBE0-D3(BJ)": 369.0, "r²SCAN-D4": 364.3, "ωB97M(2)": 398.6, "CCSD(T)": 401.7}, {"member": "SnMe3(OEt)", "ωB97M-V": 338.3, "PBE0-D3(BJ)": 321.8, "r²SCAN-D4": 317.1, "ωB97M(2)": 349.4, "CCSD(T)": 352.5}], "agreement": {"margin": 4.0, "all methods": {"on_each_member's_sign": {"agree": 3, "disagree": 0}, "on_each_pair's_order": {"agree": 3, "disagree": 0}}, "PBE0-D3(BJ) against ωB97M-V": {"on_each_member's_sign": {"agree": 3, "disagree": 0}, "on_each_pair's_order": {"agree": 3, "disagree": 0}, "mean_difference": -22.3, "mean_absolute_difference_as_percent_of_the_mean_size": 5.5, "mean_absolute_difference_in_changes_between_members_as_percent_of_their_mean_size": 11.1}, "r²SCAN-D4 against ωB97M-V": {"on_each_member's_sign": {"agree": 3, "disagree": 0}, "on_each_pair's_order": {"agree": 3, "disagree": 0}, "mean_difference": -26.6, "mean_absolute_difference_as_percent_of_the_mean_size": 6.5, "mean_absolute_difference_in_changes_between_members_as_percent_of_their_mean_size": 10.3}, "ωB97M(2) against ωB97M-V": {"on_each_member's_sign": {"agree": 3, "disagree": 0}, "on_each_pair's_order": {"agree": 3, "disagree": 0}, "mean_difference": 8.77, "mean_absolute_difference_as_percent_of_the_mean_size": 2.2, "mean_absolute_difference_in_changes_between_members_as_percent_of_their_mean_size": 6.9}, "CCSD(T) against ωB97M-V": {"on_each_member's_sign": {"agree": 3, "disagree": 0}, "on_each_pair's_order": {"agree": 3, "disagree": 0}, "mean_difference": 11.3, "mean_absolute_difference_as_percent_of_the_mean_size": 2.8, "mean_absolute_difference_in_changes_between_members_as_percent_of_their_mean_size": 7.9}}}, {"quantity": "the length of the bond that breaks, in Å", "methods_and_checks": ["Relaxed in PBE0-D3(BJ), in the DFT code. On 33 measured gas-phase bond lengths, PBE0-D3(BJ) is off by a mean of 0.009 Å (0.5%), and passes the marks that were set beforehand."], "members": [{"member": "SiMe3(OEt)", "PBE0-D3(BJ)": 1.655}, {"member": "GeMe3(OEt)", "PBE0-D3(BJ)": 1.792}, {"member": "SnMe3(OEt)", "PBE0-D3(BJ)": 1.985}]}]}